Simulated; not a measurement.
{"formula": "BaTiO3", "space_group": "P6_3/mmc", "property": "point defect", "of": {"defect": "Ta on Ti's site", "site": ["Ti", "2a", 0, 0, 0]}, "method": {"name": "r²SCAN supercell at one k-point, searched from several starting structures in PBEsol, relaxed in VASP, given its energies by single points in our DFT code, corrected for its size, and set against HSE06's band edges", "program": "VASP 6.6.1 for the supercells' structures, with our DFT code for their energies, our DFT code for the band edges and the permittivity, and pydefect 0.10.1 for the correction", "known_error": "Twenty donors' levels were 0.15 eV from measured ones on average, but the seven deeper than 0.1 eV were 0.4 off and the worst 1.4; formation energies were 0.5 eV off for Schottky and Frenkel pairs, nearly all in halides, and a like calculation of neutral oxygen vacancies was 0.8 eV off. All those tests but the oxygen vacancies' had VASP's energies for the supercells, and not our DFT code's. The cells weren't relaxed again in our DFT code, which would usually change the energies only slightly."}, "notes": ["Only the nearest neighbours are listed, so longer bonds may be left out. In such a compound of Ti, HSE06's gap may be too wide as well as too narrow, and the levels' depths err with it. The edges' error also passes into the formation energies of charged states, and of those with a shallow or localised carrier.", "Spin–orbit coupling is left out, though it is strong in the 5d shell of Ta, so any level or spin that involves that shell is less sure.", "The remaining notes are on the crystal's structure and ground state.", "The crystal lies 8 meV per atom above another structure of this formula, a measured one (COD 9016624) in space group R3m.", "A real form can lie above another if it is made at high pressure or temperature. DFT can also misrank two forms, as r²SCAN puts rutile above anatase, and hcp Co above bcc.", "The gap in r²SCAN is typically 20 to 30% too narrow, by our tests."], "caution": "Some of these results are doubtful; see the notes after them.", "values": {"host_band_gap_eV": 3.32, "stable_charges": [1, 0], "further_charges_may_be_stable": true, "transition_levels": [{"charges": "+1/0", "above_valence_band_eV": 3.31, "below_conduction_band_eV": 0.0, "kind": "shallow donor"}], "formation_energy_with_fermi_level_at_valence_band_top_eV": {"+1": -3.12, "0": 0.19}, "formation_energy_with_fermi_level_in_mid_gap_eV": -1.46, "growth_for_these_energies": {"favours_the_defect": "most", "chemical_potentials_from_elements_at_0_K_eV": {"Ta": -3.13, "Ti": -3.59}, "in_equilibrium_with": ["solid Ba₅Ti₄TaO₁₅ (structure by analogy)"]}}, "structure": {"cell": {"a": 5.727, "c": 13.954}, "sites": [["Ba", "2b", 0, 0, 0.25], ["Ba", "4f", "1/3", "2/3", 0.097], ["Ti", "2a", 0, 0, 0], ["Ti", "4f", "1/3", "2/3", 0.6537], ["O", "6h", 0.5179, 0.0358, 0.25], ["O", "12k", 0.1652, 0.3304, 0.5806]], "relaxed_in": "r²SCAN", "starting_structure": "a measured one from the Crystallography Open Database"}, "ground_state": {"method": "r²SCAN", "program": "our DFT code", "energy_above_hull_meV_per_atom": 8, "magnetic_order": "none"}, "notes_on_the_results": {"notes": ["The perfect crystal gains by a distortion that a defect or a carrier set off in another calculation, so it is probably unstable at 0 K, and these numbers are for the undistorted form.", "Charges from +1 to −1 were calculated, in a supercell of 90 atoms whose images lie 9.9 Å apart. There, at one mean-value k-point, away from Γ, VASP relaxed ten defect structures with PBEsol, and then, with r²SCAN, the best at each charge that the defect held. A relaxation stops, often at its first step in the second functional, once it is predicted to gain under 4 meV more in the first or 8 meV in the second, and that gain is counted. One that runs out of steps may have up to 50 meV left. The size correction (after Kumagai and Oba) uses a static permittivity taken as 121 to over 200 by axis. In our DFT code's perturbation theory with r²SCAN a polar vibration is imaginary, at 123i cm⁻¹, so the crystal has no static permittivity of its own, and that vibration is taken as real and very soft. Of two sites it is on the one that is lowest at a charge of +1, by 0.16 eV in PBEsol. Its other charges were started only there, and on another site its levels may differ.", "Aligned by the mean electrostatic potential, HSE06's valence-band top lies 0.72 eV below r²SCAN's, and its conduction-band bottom 0.40 eV above r²SCAN's, whose gap is 2.19 eV with the supercell's settings. Unless it is said below, a deep level stays put while those edges move, so its depth changes by that edge's shift.", "The formation energies and levels are from single points in our DFT code with r²SCAN, at the same k-point, on the structures that VASP relaxed: the perfect cell's and the defect's at a charge of +1. The elements' energies are our DFT code's too, as the chemical potentials are. The structures, the spins, the orbitals that decide which states count and the band masses are VASP's. So are r²SCAN's own gap and band edges above.", "The level (+1/0) is shallow: no deeper state of its electron was found by a search that began in PBEsol, and a hydrogen-like model with a calculated band mass of 0.73 free-electron masses binds it by under 0.01 eV.", "At a charge of +1, it has 6 O at 1.99 Å, where Ti had 6 O at 1.99 Å.", "Where Ta has a partly filled d or f shell, its levels are less sure, since r²SCAN misplaces such a shell. At a charge of −1 the extra electrons spread widely from each of the search's usual starting structures that settled in PBEsol, whose conduction band lies too low. So three distorted starting structures were relaxed again at a k-point where that band lies 0.19 eV higher. None gave a settled structure with those electrons localised in the gap. A DX centre isn't ruled out.", "O₂ is taken as no richer than at 1000 K and 1 bar, and all else is at 0 K. With the Fermi level less than 3.12 eV above the valence-band top its energy is below zero, so it would form until it had pushed the Fermi level back."]}, "run_times": {"this_property": ["Our DFT code, r²SCAN single point (30 atoms, 32 k-points): 21 s on 4 vCPUs (Intel Xeon Platinum 8488C).", "Our DFT code, HSE06 single point (30 atoms, 32 k-points): 66 s on 16 vCPUs (AMD EPYC).", "Our DFT code, r²SCAN single point with band energies (30 atoms, 75 k-points, bands at 4 k-points): 23 s on 4 vCPUs (Intel Xeon 6975P-C).", "Our DFT code, r²SCAN DFPT Γ-point phonons, permittivity and Born charges with their ground state (30 atoms, 50 k-points, further k-points of its own for the field's response): 1.8 min on 16 vCPUs (AMD EPYC).", "pydefect, finite-size charge corrections, 13 runs: 2 to 5 s each on 4 vCPUs, summing to 38 s.", "Our DFT code, r²SCAN single point, 2 runs (90 atoms, 1 k-point): 34 s and 65 s (charged cell) on 4 vCPUs (Intel Xeon).", "Its runs, timed or not, include those on the perfect crystal, and any on an element, but not those behind its hull of competing phases."]}}